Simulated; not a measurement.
{"film": "amorphous In–Ga–Zn oxide (In:Ga:Zn = 1:1:2)", "defect": "an added water molecule", "series": "Water molecules in amorphous In–Ga–Zn oxide (In:Ga:Zn = 1:1:2), from site to site", "method": "Plane-wave PAW DFT in our DFT code, at the one k-point (¼, ¼, ¼) and at the film's own fixed lattice. r²SCAN found the structures, with the middle of a smooth cutoff at 330 eV in the searches and then at 540 eV. HSE06, DD-PBE0 and HISS are single points at those structures, at 510 eV. DD-PBE0 has 1/ε∞ = 0.28 of exact exchange, by the film's calculated ε∞, and HISS is a double range-separated hybrid. An even number of electrons was relaxed without spin, and then tested for a lower magnetic state in r²SCAN, but not in the hybrids. \"HSE06, relaxed\" is no single point, but has each structure converged again in HSE06. At each charge DFT relaxed starting structures about the site. Where a first round of those gave a form of the wanted sort, with an even number of electrons, a learned potential proposed more. The lowest form of that sort was taken, which needn't be the lowest in the cell. Where hops were searched, it then settled, step by step, into any lower minimum that it reaches with its charge kept, either over less than 0.2 eV or, if that minimum is no hop away, by a way no higher than its lowest hop. The film wasn't annealed about it. Only the neutral molecule was searched, whole or split into two hydroxyls. For those, each H in turn was also tried on every O within 6 Å of the chosen one, so they needn't be neighbours. The first starts lay within about 3.5 Å of the chosen O, and were followed wherever they relaxed to. No dispersion correction was added, which would lower a molecule's energy in the film. Its turning and rattling are treated as harmonic vibrations, which is crude in a wide void. A formation energy counts from the free molecule at rest. The edges are from a 2×2×2 mesh through Γ. Electrons that spread over more than a quarter of the atoms are the band's, and give no value. Atoms' charges and spins, lengths and harmonic wavenumbers are r²SCAN's, the last with all but the defect's own atoms held. A free energy adds the ideal gases, those atoms' modes and an O₂'s spin states, less the chosen O's three modes for each O of the film that those atoms include or replace, and no other change in the film's vibrations or edges. To see whether the glass itself had relaxed, each of r²SCAN's forms was undone and relaxed, which can miss a gain. A form one hop away wasn't, and may include one. It's the end of a hop that was recorded, and others may end lower. In, Ga and Zn count as bonded to O, F or N within 2.65, 2.35 and 2.5 Å, and to Cl within 0.35 more. Two anions are bonded within 2.1 Å, or 2.3 with Cl. A metal's count of O leaves out an added O₂. Its bond to O is broken or made if it passes that length by 0.15 Å on both sides. Coordinates are in Å from the middle of the defect's anions, or from the O that has most of a lone hole, as are a form's distances to the chosen site and to other forms. The film's change leaves out any atom that is added or taken out, with its bonds.", "film's_making": "The film is modelled by 8 cubic, periodic and stoichiometric cells of 162 atoms, with no surface and no hydrogen of their own. A learned potential cooled each from a melt, at 30 K/ps from 1,900 to 700 K, at no pressure. Most compositions were cooled more slowly, but those like this one then tend to crystallise. r²SCAN relaxed the cells to zero pressure, though a cube keeps a shear stress of about 1 GPa, and aged them: it put a vacancy (neutral, and +2) or a proton at each O, or a hydride beside each metal atom, relaxed, undid that and relaxed again, and kept any form that was over 0.04 eV lower with no O–O or metal–metal bond. A wider search can still find lower ones. A sputtered or ALD film isn't made so, and its structure may differ.", "known_errors": "At 30 sites of ten such defects in three compositions, r²SCAN's search was repeated with up to twice the starts and other random shakes. Of their 55 forms, 51 kept their energy within 0.05 eV. The other four differed by 0.3 to 0.5 eV (20 to 35% of r²SCAN's mean gap), two each way, so a search can miss a lower form. In cells four times as large, relaxed again in r²SCAN at the lower cutoff and with no new search, 55 formation energies moved by 0.13 eV, and 39 levels by 0.12 (root mean squares; both about 9% of that gap). Those of charged added O, of two holes and of two trapped electrons moved by up to 0.5. At the same structures, 16 r²SCAN levels differed in VASP by 0.04 eV, and 47 formation energies by 0.08 (root mean squares; 3 and 6% of that gap).", "lab_check": "No energy or level of this defect in an amorphous film was compared with a measurement, so those and their trends with composition are unchecked. In crystals, the enthalpies of making Zn(OH)₂, GaOOH and In(OH)₃ from their metals' oxides and water vapour were compared with measured ones, at 298 K and with r²SCAN's harmonic modes. HSE06's were 20% off (0.14 eV for each H₂O; a root mean square), within our bar of 0.2 eV, DD-PBE0's 19%, HISS's 18% and r²SCAN's 6%. HSE06's changes between metals were off by 97% of the measured changes (0.2 eV), which misses our bar of 50%, mostly as it binds GaOOH's water too weakly. The other hybrids' were about as far off, and r²SCAN's by 25%.", "cell": {"atoms": "In18 Ga18 Zn36 O90", "side_Å": 12.73, "film's_density_g/cm³": 5.67}, "site": "cell 4, site 75, an O that was chosen beside its cell's widest void, though its defect then led to a lower form of the cell", "cell's_gap_eV": {"r²SCAN": 1.23, "HSE06": 2.32, "DD-PBE0": 3.3, "HISS": 3.26, "HSE06, relaxed": 2.38}, "charges": [{"charge": "0", "starting_structures": "174", "it_is": "two hydroxyls", "its_anions": [{"atom": "O", "its_metals_(and_how_many_O_each_has)": "Zn at 2.06 Å (4 O), Zn at 2.08 Å (5 O), In at 2.18 Å (5 O)", "Bader_charge_e": -1.26}, {"atom": "O", "its_metals_(and_how_many_O_each_has)": "Ga at 1.90 Å (5 O), Zn at 2.07 Å (5 O)", "Bader_charge_e": -1.28}], "hydrogen": [{"nearest_O_Å": 0.972, "next_O_Å": 2.13, "between_those_O_Å": 2.94, "nearest_O's_metals": "Ga at 1.90 Å (5 O), Zn at 2.07 Å (5 O)", "other_H_Å": 5.818, "Bader_charge_e": 0.59}, {"nearest_O_Å": 0.977, "next_O_Å": 2.16, "between_those_O_Å": 3.06, "nearest_O's_metals": "Zn at 2.06 Å (4 O), Zn at 2.08 Å (5 O), In at 2.18 Å (5 O)", "other_H_Å": 5.818, "Bader_charge_e": 0.61}], "from_the_chosen_site_Å": 2.88, "film's_change": {"furthest_move": "In by 1.37 Å", "move_over_0.5_Å": "1 In, 6 O, 2 Zn and 2 Ga", "bonds_broken": "4 In–O, 3 Ga–O and 2 Zn–O", "bonds_made": "2 In–O, 1 Ga–O and 4 Zn–O"}, "atoms_within_3.5_Å_xyz": "O -0.67 -0.27 -0.26; Zn 0.95 -0.94 0.65; Ga -1.55 1.34 -0.64; O 2.19 0.71 -0.34; H -0.70 2.02 1.49; O -0.34 -1.93 1.79; In -1.22 -2.16 -1.17; O 0.87 -2.54 -0.68; O -0.87 2.54 0.68; In -2.09 -0.83 1.65; O -0.34 1.86 -2.15; In 1.42 2.38 -1.30; O -3.06 0.53 0.30; H 1.38 -2.50 -1.52; O 2.55 -0.80 1.87; Ga 2.85 1.02 1.42", "its_own_atoms'_wavenumbers_cm⁻¹": [3638, 3543, 1051, 964, 685, 549, 497, 426, 340, 313, 289, 178], "formation_energy_eV": {"r²SCAN": -1.75, "HSE06": -1.47, "DD-PBE0": -1.52, "HISS": -1.58, "HSE06, relaxed": -1.47}, "to_add_for_a_free_energy_eV": {"against": "0.01 bar of H₂O"}}], "notes": ["Adding this defect and undoing it lowered the cell by 0.39 eV in r²SCAN, so the search began again from the lower cell, in which the chosen O may have moved, and all values are counted from that.", "At charge 0, a lower form of at least one sort was kept from the search before that. Its film's change may include the difference between the two cells."], "note_on_the_runs": "A run of rough relaxations has up to four, with the time of all and the steps of the longest.", "run_times": ["rough r²SCAN relaxations of a search, in our DFT code, 98 runs (162 to 165 atoms): 110 to 2,056 s each on 4 vCPUs (AMD EPYC, Intel Xeon).", "relaxations with a learned potential, and not DFT, 2 runs (165 atoms): 9 to 10 s each on one shared H100.", "r²SCAN relaxation and single point, in our DFT code, 5 runs (162 to 165 atoms): 148 to 275 s each on 8 vCPUs (AMD EPYC, Intel Xeon).", "single points in HSE06, DD-PBE0, HISS, with the search for lower states, in our DFT code, 2 runs (165 atoms): 41 to 46 s each on one H100.", "HSE06 relaxation and single point, in our DFT code, 2 runs (165 atoms): 27 to 29 s each on one H100.", "r²SCAN force constants by finite differences, in our DFT code, 3 runs (162 to 165 atoms): 166 to 673 s each on 8 vCPUs (AMD EPYC).", "the molecule H₂O in each method, with its modes, in our DFT code (3 atoms): 178 s on 8 vCPUs (AMD EPYC).", "rough r²SCAN relaxations of a search, in our DFT code (162 atoms): 8 s on one H200.", "single points in HSE06, DD-PBE0, HISS, with the search for lower states, in our DFT code (162 atoms): 4,786 s on 16 vCPUs (Intel Xeon).", "HSE06 relaxation and single point, in our DFT code (162 atoms): 1,193 s on 16 vCPUs (Intel Xeon).", "single points in r²SCAN, HSE06, DD-PBE0, HISS, with the search for lower states, in our DFT code (162 atoms): 2,761 s on 32 vCPUs (AMD EPYC).", "single points in HSE06, with the search for lower states, in our DFT code (162 atoms): 41 s on one H100.", "r²SCAN relaxation and single point, in our DFT code (162 atoms): 12 s on one H200."]}